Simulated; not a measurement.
{"title": "H* + H* → H₂(g), at neighbouring atoms of two dimers in one row (Si–H and Si–H) on Si(001)-2×1, with one Ga atom just under the site", "sort": "recombinative desorption", "process": "epitaxy on Si from the vapour, or its doping, pretreatment or contamination", "equation": "H* + H* → H₂(g)", "surface": "Si(001)-2×1, with one Ga atom just under the site: rows of dimers, eight to a cell. It is clean but for the reacting site. The site is neighbouring atoms of two dimers in one row (Si and Si), which each bear H. In the equation, * marks a group on the surface.", "series": [{"series": "recombinative desorption, as a guest atom changes (reaction: H* + H* → H₂(g); crystal: Si; face: (001)-2×1; cover of the other sites: none; at neighbouring atoms of two dimers in one row (Si–H and Si–H))", "what_changes": "a guest atom", "here": "with one Ga atom just under the site"}, {"series": "recombinative desorption, as the site changes (reaction: H* + H* → H₂(g); crystal: Si; face: (001)-2×1; cover of the other sites: none; a guest atom: with one Ga atom just under the site)", "what_changes": "the site", "here": "at neighbouring atoms of two dimers in one row (Si–H and Si–H)"}, {"series": "recombinative desorption, as the reaction changes (crystal: Si; face: (001)-2×1; cover of the other sites: none; site: neighbouring atoms of two dimers in one row; a guest atom: with one Ga atom just under the site)", "what_changes": "the reaction", "here": "H* + H* → H₂(g), at neighbouring atoms of two dimers in one row (Si–H and Si–H)"}, {"series": "recombinative desorption, as the cover of the other sites changes (reaction: H* + H* → H₂(g); crystal: Si; face: (001)-2×1; a guest atom: with one Ga atom just under the site; at neighbouring atoms of two dimers in one row (Si–H and Si–H))", "what_changes": "the cover of the other sites", "here": "none"}], "method": {"slab": "The slab has 7 atomic layers, and was built at the bulk's r²SCAN+rVV10 lattice constants. Its lowest two layers are held, as is the underside's ending of H. The top's reconstruction and cover were chosen, and weren't tested against others. For this record DFT relaxed all but the 64 held atoms of the slab's 146 (GaSi₁₁₁H₃₄), in a periodic cell of 15.37 by 15.37 Å at 90° (2.36 nm²) that is 22.5 Å high.", "dft": "Plane-wave PAW DFT in our DFT code, with a cutoff of 510 eV (around which the plane waves fade out), the single k-point (0.25, 0.25), Gaussian smearing of 0.02 eV and a dipole correction. Each gas is one molecule in a box, at the same cutoff. Structures were converged on r²SCAN+rVV10's own forces, to 0.03 eV/Å unless a doubt says otherwise, by our optimiser, in which a learned potential only chooses the next point. Each energy is then a single point with a search for lower electronic states, magnetic ones included. The values in HSE06-D3(BJ), rev-vdW-DF2 and RPBE are such single points on r²SCAN+rVV10's structures, and not those methods' own minima or saddles. RPBE has no dispersion term, so can put a state that dispersion binds, as it does a large adsorbed molecule, far too high.", "search": "Paths were searched with the potential PET-MAD (PET-MAD-S 1.6, learned from r²SCAN without spin), with D3(BJ) added. From 1 choice of reacting atoms it relaxed 96 poses with the bonds half made, tried to climb from 2 of them to saddles, and drove the bonds from 10 other starts, and found 12 paths, repeats included. One of the lowest paths was then tried in DFT. Each saddle has a negative curvature in DFT, and was followed down on both sides. A lower path, or another reaction altogether, may exist.", "zero_point_terms": "They are harmonic, from the vibrations of 9 atoms at and around the reacting bonds, with all the others held. Each is for r²SCAN+rVV10's own states, and needn't suit a method whose value is between others."}, "known_errors": ["This sort of step missed our check against measurements. Against 6 measured barriers to the desorption of H₂ from Si, Ge and diamond, and of HCl and HBr from Ge, with zero-point terms added and the lowest of our mechanisms for each, r²SCAN+rVV10 was off by 0.33 eV on average (15% of their mean size), and too high in 4. On the same structures the error was 0.34 eV (15%) in HSE06-D3(BJ), 0.43 eV (19%) in rev-vdW-DF2, 0.49 eV (21%) in RPBE. Of 8 differences over 0.3 eV between those cases, r²SCAN+rVV10 had the right sign in 8, and was off by 0.63 eV (39%) on average. Most of the references rest on desorption peaks with an assumed prefactor, and are uncertain by about 15%. The largest misses, on diamond, are each for one mechanism. ", "In 94 random steps of this kind, a second search with two to four times the tries found a path more than 0.1 eV lower, or one with no barrier, in 6, where barriers averaged 1.0 eV. Six slower ones hadn't ended, and neither search can find a mechanism that wasn't among its routes.", "On our structures, mostly of non-metals, VASP's single points repeated 133 of r²SCAN+rVV10's barriers to 0.008 eV on average (1% of their mean size), and 159 reaction energies to 0.012 eV (1%). A finer k-mesh moved such values by under 0.01 eV on average (under 1%), and by 0.17 eV at most.", "Energies are electronic ones, extrapolated to no smearing, with no zero-point, thermal or entropy terms and no spin–orbit coupling. They hold for this slab and coverage, and the slab's size wasn't varied for this case."], "doubts": ["Some of these results are doubtful; see the notes after them."], "reacting_bonds": {"site_and_mechanism": "the two groups join and leave", "bonds_to_form": ["H145–H146"], "bonds_to_break": ["Si11–H145", "Si15–H146"]}, "outcome": "One saddle was found on the path.", "values": [{"quantity": "barrier", "definition": "The energy of the saddle less that of the surface before the step.", "eV": {"r²SCAN+rVV10": 2.17, "HSE06-D3(BJ)": 2.12, "rev-vdW-DF2": 1.91, "RPBE": 1.96}, "agreement": "The slab's 3 methods with dispersion span 0.26 eV, or 12% of r²SCAN+rVV10's value.", "zero_point_term_to_add_eV": {"r²SCAN+rVV10": -0.1}}, {"quantity": "reverse barrier", "definition": "The energy of the saddle less that of the path's end.", "eV": {"r²SCAN+rVV10": 0.09, "HSE06-D3(BJ)": 0.08, "rev-vdW-DF2": 0.02, "RPBE": 0.1}, "agreement": "The slab's 3 methods with dispersion span 0.07 eV.", "zero_point_term_to_add_eV": {"r²SCAN+rVV10": 0.04}}, {"quantity": "reaction energy", "definition": "The energy of the products apart less that of the surface before the step. It's negative where the step releases energy. The surface after is the lowest of 3 relaxed forms.", "eV": {"r²SCAN+rVV10": 1.96, "rev-vdW-DF2": 1.52, "RPBE": 1.39}, "zero_point_term_to_add_eV": {"r²SCAN+rVV10": -0.16}}, {"quantity": "reaction energy before anything leaves", "definition": "The energy of the path's end less that of the surface before the step.", "eV": {"r²SCAN+rVV10": 2.07, "HSE06-D3(BJ)": 2.04}, "zero_point_term_to_add_eV": {"r²SCAN+rVV10": -0.14}}, {"quantity": "desorption energy of what leaves", "definition": "The energy of the products apart less that of the path's end. It includes the surface's relaxation afterwards, and no barrier to it was searched for.", "eV": {"r²SCAN+rVV10": -0.11, "HSE06-D3(BJ)": -0.18}, "zero_point_term_to_add_eV": {"r²SCAN+rVV10": -0.02}}], "rate_constants": {"about": "log₁₀ of rates in s⁻¹ over one saddle at one site, by harmonic transition-state theory. Each takes its method's energies, and r²SCAN+rVV10's quantum vibrations of the atoms that the zero-point terms cover, with those under 50 cm⁻¹ raised to that. The spread is that of the methods with dispersion. It isn't the whole error, since tunnelling, other paths, anharmonic motion and the other atoms' entropy are left out. None is given where a barrier is too low for the theory, or from a molecule that the method binds by under 3kT. They haven't been checked against measurements, and aren't rates of growth or etching.", "tables": [{"of": "From the surface before the step over the saddle.", "rates": [{"celsius": 400, "log10_per_second": {"r²SCAN+rVV10": -1.7, "HSE06-D3(BJ)": -1.4, "rev-vdW-DF2": 0.2, "RPBE": -0.2}, "spread_in_decades": 1.9}, {"celsius": 600, "log10_per_second": {"r²SCAN+rVV10": 2.0, "HSE06-D3(BJ)": 2.2, "rev-vdW-DF2": 3.5, "RPBE": 3.2}, "spread_in_decades": 1.5}, {"celsius": 800, "log10_per_second": {"r²SCAN+rVV10": 4.3, "HSE06-D3(BJ)": 4.5, "rev-vdW-DF2": 5.5, "RPBE": 5.3}, "spread_in_decades": 1.2}, {"celsius": 1000, "log10_per_second": {"r²SCAN+rVV10": 5.9, "HSE06-D3(BJ)": 6.1, "rev-vdW-DF2": 6.9, "RPBE": 6.7}, "spread_in_decades": 1.0}]}]}, "notes": ["HSE06-D3(BJ)'s values are less sure, since the program warned of the surface before the step, the saddle, the path's end and the surface after the step (dispersion reference change)."], "states": {"about": "All of these are r²SCAN+rVV10's, unless a key names another method. An atom's number is its place in the cell, and a bonded neighbour is any atom within about 1.3 times the sum of the covalent radii, which at a saddle can be a mere contact. Energies count from the surface before the step, with any arriving gas far away. An imaginary wavenumber is from DFT's curvature along a direction that the optimiser's model gave, so its size is a lower limit. Stiff vibrations are the harmonic ones above 1300 cm⁻¹, of the atoms around the reacting bonds alone. Bader's charges are left out where their basins were doubtful, and on a slab with covalent bonds between like atoms, where their signs can mislead. Löwdin's are on another scale, and are too positive by the electrons that their orbitals miss, as their mean shows. Atoms' moments are Hirshfeld's. A slab's gap and edges are those of the whole thin slab at its k-points, surface states and underside included, so they aren't the material's own. Those points omit Γ, so they can overstate even the slab's gap, and serve only to compare states. Where a molecule has no bound empty level, its LUMO is a state of its box. The dipole is the whole cell's, and is positive where its positive end is on top.", "in_order": [{"state": "the surface before the step", "is": "a minimum", "energy_eV": 0.0, "lengths_Å": {"H145–H146": 3.65, "Si11–H145": 1.49, "Si15–H146": 1.49}, "stiff_vibrations_per_cm": [2167, 2169], "bonded_neighbours_Å": {"Si11": "H145 1.49, Si27 2.34, Si12 2.39, Ga23 2.36", "Si15": "H146 1.49, Si31 2.34, Si27 2.35, Si16 2.39", "H145": "Si11 1.49", "H146": "Si15 1.49"}, "loewdin_charges_e": {"Si11": 0.16, "Si15": 0.17, "H145": -0.04, "H146": -0.04, "mean of all atoms": 0.04}, "moments_muB": {"cell": 1.0, "Si16": 0.57, "Si12": -0.52, "Si8": 0.47}, "gap_eV": {"r²SCAN+rVV10": 0.57, "HSE06-D3(BJ)": 0.93}, "band_edges_from_the_vacuum_eV": {"r²SCAN+rVV10": {"highest_filled": -5.15, "lowest_empty": -4.58}, "HSE06-D3(BJ)": {"highest_filled": -5.29, "lowest_empty": -4.37}}, "dipole_e_Å": -0.14}, {"state": "the path's start", "is": "a minimum", "energy_eV": 0.0, "lengths_Å": {"H145–H146": 3.66, "Si11–H145": 1.49, "Si15–H146": 1.49}}, {"state": "the saddle", "is": "a saddle", "energy_eV": 2.17, "lengths_Å": {"H145–H146": 0.8, "Si11–H145": 2.28, "Si15–H146": 2.27}, "angles_deg": {"Si11–H145–H146": 130, "Si15–H146–H145": 129}, "imaginary_wavenumber_per_cm": 302, "stiff_vibrations_per_cm": [3245], "bonded_neighbours_Å": {"Si11": "Si27 2.32, Si12 2.34, Ga23 2.35", "Si15": "Si27 2.33, Si31 2.34, Si16 2.36", "H145": "H146 0.80", "H146": "H145 0.80"}, "loewdin_charges_e": {"Si11": 0.07, "Si15": 0.02, "H145": 0.02, "H146": 0.02, "mean of all atoms": 0.04}, "moments_muB": {"cell": 1.0, "Si16": 0.52, "Si8": 0.47, "Si12": -0.44, "Si15": -0.22}, "gap_eV": {"r²SCAN+rVV10": 0.52, "HSE06-D3(BJ)": 0.85}, "dipole_e_Å": -0.14}, {"state": "the path's end", "is": "a minimum", "energy_eV": 2.07, "lengths_Å": {"H145–H146": 0.74, "Si11–H145": 3.42, "Si15–H146": 3.33}, "stiff_vibrations_per_cm": [4387], "bonded_neighbours_Å": {"Si11": "Si12 2.31, Si27 2.32, Ga23 2.33", "Si15": "Si31 2.32, Si27 2.32, Si16 2.33", "H145": "H146 0.74", "H146": "H145 0.74"}, "loewdin_charges_e": {"Si11": 0.06, "Si15": 0.04, "H145": 0.04, "H146": 0.03, "mean of all atoms": 0.04}, "moments_muB": {"cell": 1.0, "Si8": 0.49, "Si16": 0.48, "Si15": -0.44, "Si11": 0.39}, "gap_eV": {"r²SCAN+rVV10": 0.54, "HSE06-D3(BJ)": 0.84}, "dipole_e_Å": -0.15}, {"state": "the surface after the step", "is": "a minimum", "bonded_neighbours_Å": {"Si11": "Ga23 2.34, Si27 2.34, Si12 2.35", "Si15": "Si16 2.34, Si31 2.37, Si27 2.39"}, "loewdin_charges_e": {"Si11": 0.23, "Si15": -0.12, "mean of all atoms": 0.04}, "moments_muB": {"cell": 1.0, "Si7": 0.43, "Si12": 0.11}, "gap_eV": {"r²SCAN+rVV10": 0.49, "HSE06-D3(BJ)": 0.77}, "band_edges_from_the_vacuum_eV": {"r²SCAN+rVV10": {"highest_filled": -5.22, "lowest_empty": -4.72}, "HSE06-D3(BJ)": {"highest_filled": -5.34, "lowest_empty": -4.57}}, "dipole_e_Å": -0.22, "other_bonds_since_the_reactants": "Si7–Si39 parted"}, {"state": "the leaving gas", "is": "a molecule of H₂", "lengths_Å": {"H145–H146": 0.74}, "stiff_vibrations_per_cm": [4429], "bonded_neighbours_Å": {"H145": "H146 0.74", "H146": "H145 0.74"}, "loewdin_charges_e": {"H145": 0.04, "H146": 0.04, "mean of all atoms": 0.04}, "homo_lumo_gap_eV": {"r²SCAN+rVV10": 10.91, "HSE06-D3(BJ)": 11.49}}]}, "structures": {"about": "Positions in Å of the reacting groups and the atoms that hold them, with the vacuum along +z. The slab is periodic in its plane, so two bonded atoms may be printed a cell apart. The minima and saddles are r²SCAN+rVV10's.", "the path's start": "Si11 8.46 7.87 15.12; Si12 10.85 7.74 14.95; Si15 8.45 11.62 15.00; Si16 10.84 11.58 14.93; Ga23 7.56 6.00 13.99; Si27 7.81 9.70 13.81; Si31 7.80 13.49 13.75; H145 8.04 7.98 16.54; H146 7.91 11.63 16.39", "the saddle": "Si11 8.49 7.87 14.99; Si12 10.82 7.73 14.90; Si15 8.45 11.57 14.98; Si16 10.81 11.58 14.89; Ga23 7.54 5.95 14.02; Si27 7.79 9.71 13.76; Si31 7.79 13.48 13.78; H145 8.24 9.33 16.72; H146 8.20 10.13 16.72", "the path's end": "Si11 8.51 7.80 14.96; Si12 10.81 7.71 14.87; Si15 8.49 11.63 14.91; Si16 10.82 11.59 14.88; Ga23 7.53 5.92 13.99; Si27 7.79 9.70 13.83; Si31 7.79 13.52 13.74; H145 7.86 9.46 17.88; H146 7.85 10.21 17.84"}, "notes_on_the_results": {"doubts": ["In at least one state a bare dimer is flat, with opposed spins, where the clean face's are buckled. ", "The products apart lie below the path's end, so the surface or the molecule has rearranged, and the desorption energy is no plain binding energy.", "By the surface after the step, Si7–Si39 parted too. The equation doesn't show that, and the energies include it."]}, "run_times": ["relaxations with the learned potential PET-MAD and D3(BJ) (146 atoms): 61 s on 8 vCPUs (AMD EPYC).", "r²SCAN+rVV10 relaxation in our DFT code, with the learned potential PET-MAD choosing the steps, 6 runs (144 to 146 atoms): 334 to 619 s each on 16 vCPUs (AMD EPYC, Intel Xeon).", "r²SCAN+rVV10 single point in our DFT code, with a search for lower electronic states, 9 runs (144 to 146 atoms): 164 to 482 s each on 16 vCPUs (AMD EPYC, Intel Xeon).", "search for the step's paths with the learned potential PET-MAD and D3(BJ) (146 atoms): 1,685 s on 16 vCPUs (AMD EPYC).", "r²SCAN+rVV10 search for saddles and their ends in our DFT code, with the learned potential PET-MAD choosing the steps (146 atoms): 1,380 s on 16 vCPUs (AMD EPYC).", "r²SCAN+rVV10 relaxation of a molecule in our DFT code, with the learned potential PET-MAD choosing the steps (2 atoms): 14 s on 8 vCPUs (Intel Xeon).", "r²SCAN+rVV10 single point of a molecule in our DFT code, with a search for lower electronic states (2 atoms): 16 s on 8 vCPUs (AMD EPYC).", "rev-vdW-DF2 single point of a molecule in our DFT code, with a search for lower electronic states (2 atoms): 10 s on 8 vCPUs (AMD EPYC).", "RPBE single point of a molecule in our DFT code, with a search for lower electronic states (2 atoms): 8 s on 8 vCPUs (Intel Xeon).", "HSE06-D3(BJ) single point of a molecule in our DFT code, with a search for lower electronic states (2 atoms): 27 s on 8 vCPUs (Intel Xeon).", "rev-vdW-DF2 single point in our DFT code, with a search for lower electronic states (146 atoms): 260 s on 16 vCPUs (AMD EPYC).", "RPBE single point in our DFT code, with a search for lower electronic states (146 atoms): 177 s on 16 vCPUs (AMD EPYC).", "HSE06-D3(BJ) single point in our DFT code, with a search for lower electronic states (146 atoms): 21 s on one H200.", "rev-vdW-DF2 single points on 3 structures in our DFT code, with a search for lower electronic states (146 atoms): 818 s on 16 vCPUs (AMD EPYC).", "RPBE single points on 3 structures in our DFT code, with a search for lower electronic states (146 atoms): 549 s on 16 vCPUs (AMD EPYC).", "HSE06-D3(BJ) single points on 3 structures in our DFT code, with a search for lower electronic states (146 atoms): 80 s on one H200.", "r²SCAN+rVV10 force constants by finite differences in our DFT code, 4 runs (144 to 146 atoms): 1,441 to 3,301 s each on 16 vCPUs (AMD EPYC).", "r²SCAN+rVV10 force constants by finite differences in our DFT code (2 atoms): 50 s on 8 vCPUs (Intel Xeon)."]}